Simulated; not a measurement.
{"material": "amorphous Ho₀.₆Ta₀.₄O₁.₉ on GaN", "family": "amorphous insulators on GaN and silicon carbide", "design": {"channel": "GaN", "host": "Ho", "guest": "Ta", "share": 0.4, "nitrogen": 0}, "what": "one periodic stack of amorphous Ho₀.₆Ta₀.₄O₁.₉ and GaN(0001), with two interfaces", "formula": "Ga120Ho22Ta14H18N120O77", "method": "Quenched from the melt with the learned potential PET-MAD, and partly relaxed in r²SCAN (our DFT code) with the channel's inner planes held. The barriers use this stack's line-up, HSE06 edges for the channel, and dielectric-dependent PBE0 edges for the vibrating glass. The channel is two mirrored halves, whose backs are capped with hydrogen and face each other across a gap.", "check_against_measurements": {"summary": "Barriers for holes were compared with 18 photoemission values from three groups, mostly of simple oxides on GaN. A change of insulator within one group's values was 0.63 eV off, against 1.03 eV for predicting no change, but among the metal oxides alone it was hardly better than predicting no change. Barriers for electrons failed the same check (1.6 eV off, no better than no change), and oxynitrides, the interface's own dipole and the other properties are unchecked.", "properties": {"barrier for holes": {"bar": "missed, with an error in a change of 0.63 eV, where 0.5 was allowed and predicting no change gives 1.03", "least_change_taken_as_resolved": "0.65 eV"}}, "failed": {"barrier for electrons": "an error in a change of 1.63 eV, against a bar of 0.50 and 1.60 for predicting no change"}}, "known_limit": "Against 12 measured cases on GaN and SiC, ten of this method's conduction edges were within about 0.8 eV, as often high as low. MgO's was about 3 eV too low, and that of an oxide of Al and Ti 1.5 eV too high. So a change in the barrier for electrons between insulators was no better than predicting none. Where our DFT code holds a lanthanide's 4f shell in the core, it uses pslibrary's PAW files with an added f projector. That projector was set by agreement with VASP, so a repeat in VASP isn't wholly independent.", "caveats": ["The learned potential treated Ho as Y. DFT has Ho with its 4f shell in the core, so the edges leave out any 4f levels.", "By our own rule, a cell is partly crystallised if its cations' strongest Bragg peak is over half a perfect crystal's. Glassy ones have 0.15 to 0.4 of it, and some lie between.", "The hybrid's gaps of these glasses can miss those of real films by about 2 eV either way. Silica's is 9.9 eV against a measured 8.9 (Afanas'ev and Stesmans, 2000), and MgO's barriers on GaN are 2.3 eV for holes and 0.1 for electrons, against a measured 1.2 and 2.8 (Supardan and colleagues, 2019)."], "quench_ps": 13.8, "partly_crystallised": false, "strongest_bragg_peak_of_the_cations": 0.236, "barriers_ev": {"electrons": 1.684, "holes": 1.123}, "r2scan_gap_at_one_k_point_ev": 2.428, "largest_force_left_ev_angstrom": 0.051, "structure_from_learned_potential": {"lattice_angstrom": [[9.567, 5.524, 0.0], [-9.567, 5.524, 0.0], [0.0, 0.0, 45.429]], "sites_fractional": [["Ga", 0.9921, 0.4962, 0.62], ["Ga", 0.1642, 0.8301, 0.6164], ["Ga", 0.9992, 0.9961, 0.617], ["Ga", 0.1581, 0.3299, 0.6188], ["Ga", 0.3265, 0.6626, 0.6153], ["Ga", 0.3355, 0.1675, 0.6192], ["Ga", 0.4952, 0.4942, 0.6168], ["Ga", 0.6568, 0.8244, 0.6143], ["Ga", 0.4958, 0.9932, 0.6144], ["Ga", 0.6637, 0.3214, 0.6202], ["Ga", 0.8304, 0.6653, 0.6207], ["Ga", 0.8285, 0.1604, 0.6174], ["N", 0.1589, 0.6599, 0.6033], ["N", 0.3304, 0.9994, 0.6034], ["N", 0.1662, 0.1662, 0.6041], ["N", 0.3281, 0.4948, 0.6039], ["N", 0.4935, 0.8259, 0.6011], ["N", 0.5023, 0.3316, 0.6043], ["N", 0.6635, 0.6601, 0.6035], ["N", 0.8281, 0.9932, 0.6039], ["N", 0.6635, 0.1605, 0.6028], ["N", 0.8254, 0.4954, 0.6056], ["N", 0.9968, 0.8281, 0.6037], ["N", 0.9926, 0.3302, 0.604], ["Ga", 0.1648, 0.6652, 0.5603], ["Ga", 0.3325, 0.0006, 0.5603], ["Ga", 0.1672, 0.1671, 0.561], ["Ga", 0.3325, 0.4988, 0.5605], ["Ga", 0.4992, 0.8324, 0.5589], ["Ga", 0.5009, 0.3327, 0.561], ["Ga", 0.667, 0.665, 0.5604], ["Ga", 0.8333, 0.9998, 0.5604], ["Ga", 0.6671, 0.1671, 0.5602], ["Ga", 0.832, 0.4994, 0.5619], ["Ga", 0.999, 0.832, 0.5607], ["Ga", 0.9993, 0.3337, 0.5609], ["N", 0.0, 0.5, 0.5464], ["N", 0.1667, 0.8333, 0.5464], ["N", 0.0, 0.0, 0.5464], ["N", 0.1667, 0.3333, 0.5464], ["N", 0.3333, 0.6667, 0.5464], ["N", 0.3333, 0.1667, 0.5464], ["N", 0.5, 0.5, 0.5464], ["N", 0.6667, 0.8333, 0.5464], ["N", 0.5, 0.0, 0.5464], ["N", 0.6667, 0.3333, 0.5464], ["N", 0.8333, 0.6667, 0.5464], ["N", 0.8333, 0.1667, 0.5464], ["Ga", 0.0, 0.5, 0.5033], ["Ga", 0.1667, 0.8333, 0.5033], ["Ga", 0.0, 0.0, 0.5033], ["Ga", 0.1667, 0.3333, 0.5033], ["Ga", 0.3333, 0.6667, 0.5033], ["Ga", 0.3333, 0.1667, 0.5033], ["Ga", 0.5, 0.5, 0.5033], ["Ga", 0.6667, 0.8333, 0.5033], ["Ga", 0.5, 0.0, 0.5033], ["Ga", 0.6667, 0.3333, 0.5033], ["Ga", 0.8333, 0.6667, 0.5033], ["Ga", 0.8333, 0.1667, 0.5033], ["N", 0.1667, 0.6667, 0.4892], ["N", 0.3333, 1.0, 0.4892], ["N", 0.1667, 0.1667, 0.4892], ["N", 0.3333, 0.5, 0.4892], ["N", 0.5, 0.8333, 0.4892], ["N", 0.5, 0.3333, 0.4892], ["N", 0.6667, 0.6667, 0.4892], ["N", 0.8333, 1.0, 0.4892], ["N", 0.6667, 0.1667, 0.4892], ["N", 0.8333, 0.5, 0.4892], ["N", 0.0, 0.8333, 0.4892], ["N", 1.0, 0.3333, 0.4892], ["Ga", 0.1667, 0.6667, 0.4461], ["Ga", 0.3333, 1.0, 0.4461], ["Ga", 0.1667, 0.1667, 0.4461], ["Ga", 0.3333, 0.5, 0.4461], ["Ga", 0.5, 0.8333, 0.4461], ["Ga", 0.5, 0.3333, 0.4461], ["Ga", 0.6667, 0.6667, 0.4461], ["Ga", 0.8333, 1.0, 0.4461], ["Ga", 0.6667, 0.1667, 0.4461], ["Ga", 0.8333, 0.5, 0.4461], ["Ga", 0.0, 0.8333, 0.4461], ["Ga", 1.0, 0.3333, 0.4461], ["N", 0.0, 0.5, 0.432], ["N", 0.1667, 0.8333, 0.432], ["N", 0.0, 0.0, 0.432], ["N", 0.1667, 0.3333, 0.432], ["N", 0.3333, 0.6667, 0.432], ["N", 0.3333, 0.1667, 0.432], ["N", 0.5, 0.5, 0.432], ["N", 0.6667, 0.8333, 0.432], ["N", 0.5, 0.0, 0.432], ["N", 0.6667, 0.3333, 0.432], ["N", 0.8333, 0.6667, 0.432], ["N", 0.8333, 0.1667, 0.432], ["Ga", 0.0, 0.5, 0.3889], ["Ga", 0.1667, 0.8333, 0.3889], ["Ga", 0.0, 0.0, 0.3889], ["Ga", 0.1667, 0.3333, 0.3889], ["Ga", 0.3333, 0.6667, 0.3889], ["Ga", 0.3333, 0.1667, 0.3889], ["Ga", 0.5, 0.5, 0.3889], ["Ga", 0.6667, 0.8333, 0.3889], ["Ga", 0.5, 0.0, 0.3889], ["Ga", 0.6667, 0.3333, 0.3889], ["Ga", 0.8333, 0.6667, 0.3889], ["Ga", 0.8333, 0.1667, 0.3889], ["N", 0.1667, 0.6667, 0.3748], ["N", 0.3333, 1.0, 0.3748], ["N", 0.1667, 0.1667, 0.3748], ["N", 0.3333, 0.5, 0.3748], ["N", 0.5, 0.8333, 0.3748], ["N", 0.5, 0.3333, 0.3748], ["N", 0.6667, 0.6667, 0.3748], ["N", 0.8333, 1.0, 0.3748], ["N", 0.6667, 0.1667, 0.3748], ["N", 0.8333, 0.5, 0.3748], ["N", 0.0, 0.8333, 0.3748], ["N", 1.0, 0.3333, 0.3748], ["H", 0.3333, 1.0, 0.3524], ["H", 0.1667, 0.1667, 0.3524], ["H", 0.3333, 0.5, 0.3524], ["H", 0.5, 0.8333, 0.3524], ["H", 0.6667, 0.6667, 0.3524], ["H", 0.6667, 0.1667, 0.3524], ["H", 0.8333, 0.5, 0.3524], ["H", 0.0, 0.8333, 0.3524], ["H", 1.0, 0.3333, 0.3524], ["Ga", 0.0031, 0.506, 0.0016], ["Ga", 0.1701, 0.8374, 0.9995], ["Ga", 0.0055, 0.0068, 0.9996], ["Ga", 0.1729, 0.3435, 0.0015], ["Ga", 0.3422, 0.6726, 0.9985], ["Ga", 0.3394, 0.1707, 0.0008], ["Ga", 0.501, 0.4997, 0.0006], ["Ga", 0.6746, 0.8419, 0.9986], ["Ga", 0.5058, 0.0103, 0.999], ["Ga", 0.6681, 0.3378, 0.0001], ["Ga", 0.8389, 0.677, 0.0003], ["Ga", 0.8355, 0.1709, 0.0012], ["N", 0.1728, 0.6721, 0.0132], ["N", 0.3357, 0.0021, 0.0141], ["N", 0.172, 0.1739, 0.0133], ["N", 0.337, 0.5069, 0.015], ["N", 0.5074, 0.8432, 0.0132], ["N", 0.5031, 0.3349, 0.0153], ["N", 0.6698, 0.672, 0.0137], ["N", 0.8403, 0.0071, 0.0139], ["N", 0.6715, 0.1732, 0.0142], ["N", 0.8348, 0.5063, 0.0138], ["N", 0.0065, 0.8415, 0.0144], ["N", 0.0022, 0.3372, 0.0147], ["Ga", 0.1683, 0.6678, 0.0567], ["Ga", 0.3338, 0.9998, 0.057], ["Ga", 0.1674, 0.1673, 0.0569], ["Ga", 0.3341, 0.5015, 0.0574], ["Ga", 0.5012, 0.8347, 0.0563], ["Ga", 0.5004, 0.3336, 0.0576], ["Ga", 0.6671, 0.6676, 0.0567], ["Ga", 0.834, 0.0004, 0.057], ["Ga", 0.6668, 0.1672, 0.0572], ["Ga", 0.8329, 0.5006, 0.057], ["Ga", 0.0011, 0.8343, 0.0572], ["Ga", 0.0003, 0.3335, 0.0575], ["N", 0.0, 0.5, 0.0713], ["N", 0.1667, 0.8333, 0.0713], ["N", 0.0, 0.0, 0.0713], ["N", 0.1667, 0.3333, 0.0713], ["N", 0.3333, 0.6667, 0.0713], ["N", 0.3333, 0.1667, 0.0713], ["N", 0.5, 0.5, 0.0713], ["N", 0.6667, 0.8333, 0.0713], ["N", 0.5, 0.0, 0.0713], ["N", 0.6667, 0.3333, 0.0713], ["N", 0.8333, 0.6667, 0.0713], ["N", 0.8333, 0.1667, 0.0713], ["Ga", 0.0, 0.5, 0.1143], ["Ga", 0.1667, 0.8333, 0.1143], ["Ga", 0.0, 0.0, 0.1143], ["Ga", 0.1667, 0.3333, 0.1143], ["Ga", 0.3333, 0.6667, 0.1143], ["Ga", 0.3333, 0.1667, 0.1143], ["Ga", 0.5, 0.5, 0.1143], ["Ga", 0.6667, 0.8333, 0.1143], ["Ga", 0.5, 0.0, 0.1143], ["Ga", 0.6667, 0.3333, 0.1143], ["Ga", 0.8333, 0.6667, 0.1143], ["Ga", 0.8333, 0.1667, 0.1143], ["N", 0.1667, 0.6667, 0.1284], ["N", 0.3333, 1.0, 0.1284], ["N", 0.1667, 0.1667, 0.1284], ["N", 0.3333, 0.5, 0.1284], ["N", 0.5, 0.8333, 0.1284], ["N", 0.5, 0.3333, 0.1284], ["N", 0.6667, 0.6667, 0.1284], ["N", 0.8333, 1.0, 0.1284], ["N", 0.6667, 0.1667, 0.1284], ["N", 0.8333, 0.5, 0.1284], ["N", 0.0, 0.8333, 0.1284], ["N", 1.0, 0.3333, 0.1284], ["Ga", 0.1667, 0.6667, 0.1715], ["Ga", 0.3333, 1.0, 0.1715], ["Ga", 0.1667, 0.1667, 0.1715], ["Ga", 0.3333, 0.5, 0.1715], ["Ga", 0.5, 0.8333, 0.1715], ["Ga", 0.5, 0.3333, 0.1715], ["Ga", 0.6667, 0.6667, 0.1715], ["Ga", 0.8333, 1.0, 0.1715], ["Ga", 0.6667, 0.1667, 0.1715], ["Ga", 0.8333, 0.5, 0.1715], ["Ga", 0.0, 0.8333, 0.1715], ["Ga", 1.0, 0.3333, 0.1715], ["N", 0.0, 0.5, 0.1856], ["N", 0.1667, 0.8333, 0.1856], ["N", 0.0, 0.0, 0.1856], ["N", 0.1667, 0.3333, 0.1856], ["N", 0.3333, 0.6667, 0.1856], ["N", 0.3333, 0.1667, 0.1856], ["N", 0.5, 0.5, 0.1856], ["N", 0.6667, 0.8333, 0.1856], ["N", 0.5, 0.0, 0.1856], ["N", 0.6667, 0.3333, 0.1856], ["N", 0.8333, 0.6667, 0.1856], ["N", 0.8333, 0.1667, 0.1856], ["Ga", 0.0, 0.5, 0.2287], ["Ga", 0.1667, 0.8333, 0.2287], ["Ga", 0.0, 0.0, 0.2287], ["Ga", 0.1667, 0.3333, 0.2287], ["Ga", 0.3333, 0.6667, 0.2287], ["Ga", 0.3333, 0.1667, 0.2287], ["Ga", 0.5, 0.5, 0.2287], ["Ga", 0.6667, 0.8333, 0.2287], ["Ga", 0.5, 0.0, 0.2287], ["Ga", 0.6667, 0.3333, 0.2287], ["Ga", 0.8333, 0.6667, 0.2287], ["Ga", 0.8333, 0.1667, 0.2287], ["N", 0.1667, 0.6667, 0.2428], ["N", 0.3333, 1.0, 0.2428], ["N", 0.1667, 0.1667, 0.2428], ["N", 0.3333, 0.5, 0.2428], ["N", 0.5, 0.8333, 0.2428], ["N", 0.5, 0.3333, 0.2428], ["N", 0.6667, 0.6667, 0.2428], ["N", 0.8333, 1.0, 0.2428], ["N", 0.6667, 0.1667, 0.2428], ["N", 0.8333, 0.5, 0.2428], ["N", 0.0, 0.8333, 0.2428], ["N", 1.0, 0.3333, 0.2428], ["H", 0.3333, 1.0, 0.2652], ["H", 0.1667, 0.1667, 0.2652], ["H", 0.3333, 0.5, 0.2652], ["H", 0.5, 0.8333, 0.2652], ["H", 0.6667, 0.6667, 0.2652], ["H", 0.6667, 0.1667, 0.2652], ["H", 0.8333, 0.5, 0.2652], ["H", 0.0, 0.8333, 0.2652], ["H", 1.0, 0.3333, 0.2652], ["O", 0.3725, 0.6922, 0.9587], ["O", 0.5603, 0.8541, 0.9117], ["Ta", 0.8463, 0.7228, 0.8762], ["Ho", 0.9762, 0.3313, 0.689], ["O", 0.9638, 0.1152, 0.7096], ["O", 0.7417, 0.5075, 0.716], ["Ta", 0.9807, 0.0258, 0.7431], ["O", 0.1773, 0.0769, 0.726], ["Ho", 0.2696, 0.9644, 0.8659], ["Ho", 0.8182, 0.8717, 0.6838], ["Ho", 0.5463, 0.4554, 0.8767], ["O", 0.9855, 0.713, 0.9061], ["Ta", 0.3095, 0.2796, 0.7463], ["O", 0.2877, 0.3653, 0.7124], ["O", 0.4398, 0.025, 0.8349], ["O", 0.703, 0.856, 0.9588], ["O", 0.4296, 0.0523, 0.9059], ["O", 0.9087, 0.0643, 0.8314], ["O", 0.6581, 0.3352, 0.959], ["O", 0.1618, 0.0008, 0.9093], ["O", 0.2679, 0.1348, 0.843], ["Ho", 0.8208, 0.5164, 0.9324], ["O", 0.9877, 0.486, 0.9613], ["O", 0.6511, 0.913, 0.8591], ["Ho", 0.3315, 0.012, 0.7412], ["Ho", 0.4355, 0.5533, 0.805], ["Ho", 0.4826, 0.2232, 0.8147], ["O", 0.1579, 0.3522, 0.96], ["O", 0.9863, 0.428, 0.8509], ["O", 0.4946, 0.9576, 0.6541], ["O", 0.646, 0.3083, 0.7783], ["O", 0.4986, 0.4191, 0.8305], ["O", 0.6957, 0.6035, 0.909], ["Ho", 0.2003, 0.6453, 0.7453], ["Ta", 0.9936, 0.3319, 0.9399], ["Ho", 0.397, 0.8605, 0.8042], ["O", 0.4791, 0.495, 0.6597], ["O", 0.1955, 0.7982, 0.7129], ["O", 0.7891, 0.1624, 0.8819], ["Ta", 0.6457, 0.0908, 0.6847], ["O", 0.501, 0.9757, 0.7596], ["Ho", 0.9472, 0.6275, 0.6937], ["O", 0.3209, 0.7822, 0.8853], ["O", 0.506, 0.0454, 0.9588], ["O", 0.2017, 0.8295, 0.7722], ["O", 0.0171, 0.2102, 0.9139], ["O", 0.9993, 0.9964, 0.6571], ["O", 0.6203, 0.7823, 0.6555], ["Ta", 0.751, 0.0839, 0.8394], ["O", 0.1942, 0.3912, 0.8136], ["O", 0.8039, 0.1436, 0.6586], ["O", 0.3799, 0.6812, 0.7727], ["Ho", 0.2064, 0.2057, 0.9306], ["O", 0.8655, 0.6496, 0.793], ["O", 0.3832, 0.717, 0.7089], ["O", 0.9138, 0.849, 0.7244], ["O", 0.1287, 0.3218, 0.6588], ["O", 0.0283, 0.4992, 0.7197], ["Ta", 0.5, 0.2027, 0.932], ["O", 0.4481, 0.2468, 0.727], ["Ho", 0.1351, 0.1488, 0.8123], ["O", 0.1171, 0.2066, 0.7644], ["O", 0.877, 0.704, 0.9601], ["O", 0.748, 0.2187, 0.7147], ["Ta", 0.4794, 0.6471, 0.6795], ["Ta", 0.8056, 0.3475, 0.8734], ["Ho", 0.6851, 0.5119, 0.762], ["O", 0.7067, 0.2461, 0.8392], ["O", 0.9714, 0.4924, 0.6603], ["O", 0.6394, 0.6976, 0.7817], ["Ta", 0.4693, 0.7583, 0.8739], ["Ta", 0.0413, 0.4217, 0.8128], ["O", 0.3185, 0.1514, 0.7799], ["O", 0.8024, 0.5234, 0.8674], ["O", 0.3345, 0.6752, 0.6569], ["O", 0.071, 0.5748, 0.7901], ["Ho", 0.7138, 0.1633, 0.7649], ["O", 0.8085, 0.9879, 0.761], ["O", 0.656, 0.32, 0.9018], ["O", 0.8936, 0.2629, 0.7978], ["O", 0.1816, 0.7929, 0.8304], ["O", 0.9321, 0.4103, 0.9089], ["O", 0.1702, 0.8431, 0.9575], ["O", 0.5973, 0.6735, 0.7107], ["O", 0.6481, 0.9981, 0.8054], ["Ho", 0.3683, 0.8556, 0.9328], ["O", 0.4845, 0.4819, 0.9617], ["O", 0.9673, 0.8168, 0.8432], ["O", 0.1862, 0.8214, 0.6569], ["O", 0.4435, 0.5884, 0.8895], ["O", 0.4461, 0.0131, 0.7009], ["Ho", 0.5524, 0.3634, 0.6877], ["O", 0.6441, 0.2699, 0.6605], ["Ta", 0.0554, 0.7756, 0.801], ["Ho", 0.7893, 0.0041, 0.9198], ["Ho", 0.5479, 0.6597, 0.9364], ["O", 0.4477, 0.4369, 0.7664], ["O", 0.8345, 0.6887, 0.6612], ["Ho", 0.802, 0.8326, 0.8114], ["O", 0.026, 0.0115, 0.9582], ["O", 0.4197, 0.7093, 0.8336], ["O", 0.8787, 0.8747, 0.9039], ["O", 0.6614, 0.9467, 0.7027], ["O", 0.0228, 0.9324, 0.7893], ["O", 0.8424, 0.1796, 0.9584], ["O", 0.4116, 0.2918, 0.9097], ["Ho", 0.5774, 0.8105, 0.7471], ["Ho", 0.1722, 0.1705, 0.6812], ["O", 0.6935, 0.6956, 0.8529], ["Ta", 0.0299, 0.862, 0.9344], ["Ta", 0.3285, 0.8326, 0.6812], ["O", 0.3488, 0.1705, 0.9599], ["O", 0.3542, 0.1968, 0.6591]]}, "structure_after_r2scan": {"lattice_angstrom": [[9.567, 5.524, 0.0], [-9.567, 5.524, 0.0], [0.0, 0.0, 45.429]], "sites_fractional": [["Ga", 0.9916, 0.4974, 0.6205], ["Ga", 0.1651, 0.8309, 0.6166], ["Ga", 0.9983, 0.9958, 0.6171], ["Ga", 0.1571, 0.3294, 0.6197], ["Ga", 0.3272, 0.6631, 0.6156], ["Ga", 0.3341, 0.1674, 0.6197], ["Ga", 0.4953, 0.4947, 0.6173], ["Ga", 0.6578, 0.8254, 0.6147], ["Ga", 0.4967, 0.994, 0.615], ["Ga", 0.6632, 0.3219, 0.6208], ["Ga", 0.8309, 0.6654, 0.6212], ["Ga", 0.8283, 0.1611, 0.6178], ["N", 0.1594, 0.6603, 0.6036], ["N", 0.3314, 0.0003, 0.6036], ["N", 0.1654, 0.1664, 0.6044], ["N", 0.3277, 0.4945, 0.6044], ["N", 0.4941, 0.8265, 0.6013], ["N", 0.5014, 0.3316, 0.6047], ["N", 0.6637, 0.6606, 0.6038], ["N", 0.8281, 0.9943, 0.6039], ["N", 0.6638, 0.1615, 0.6031], ["N", 0.8253, 0.4957, 0.6057], ["N", 0.9972, 0.8282, 0.6038], ["N", 0.9926, 0.3311, 0.6045], ["Ga", 0.1648, 0.6652, 0.5606], ["Ga", 0.3328, 0.0008, 0.5606], ["Ga", 0.1672, 0.1673, 0.5613], ["Ga", 0.3323, 0.4986, 0.5608], ["Ga", 0.4993, 0.8326, 0.5592], ["Ga", 0.5009, 0.3328, 0.5613], ["Ga", 0.6671, 0.6651, 0.5607], ["Ga", 0.8331, 0.0001, 0.5605], ["Ga", 0.667, 0.1672, 0.5604], ["Ga", 0.8319, 0.4995, 0.5621], ["Ga", 0.9991, 0.832, 0.5609], ["Ga", 0.9993, 0.3338, 0.5613], ["N", 0.0, 0.5, 0.5464], ["N", 0.1667, 0.8333, 0.5464], ["N", 0.0, 0.0, 0.5464], ["N", 0.1667, 0.3333, 0.5464], ["N", 0.3333, 0.6667, 0.5464], ["N", 0.3333, 0.1667, 0.5464], ["N", 0.5, 0.5, 0.5464], ["N", 0.6667, 0.8333, 0.5464], ["N", 0.5, 0.0, 0.5464], ["N", 0.6667, 0.3333, 0.5464], ["N", 0.8333, 0.6667, 0.5464], ["N", 0.8333, 0.1667, 0.5464], ["Ga", 0.0, 0.5, 0.5033], ["Ga", 0.1667, 0.8333, 0.5033], ["Ga", 0.0, 0.0, 0.5033], ["Ga", 0.1667, 0.3333, 0.5033], ["Ga", 0.3333, 0.6667, 0.5033], ["Ga", 0.3333, 0.1667, 0.5033], ["Ga", 0.5, 0.5, 0.5033], ["Ga", 0.6667, 0.8333, 0.5033], ["Ga", 0.5, 0.0, 0.5033], ["Ga", 0.6667, 0.3333, 0.5033], ["Ga", 0.8333, 0.6667, 0.5033], ["Ga", 0.8333, 0.1667, 0.5033], ["N", 0.1667, 0.6667, 0.4892], ["N", 0.3333, 1.0, 0.4892], ["N", 0.1667, 0.1667, 0.4892], ["N", 0.3333, 0.5, 0.4892], ["N", 0.5, 0.8333, 0.4892], ["N", 0.5, 0.3333, 0.4892], ["N", 0.6667, 0.6667, 0.4892], ["N", 0.8333, 1.0, 0.4892], ["N", 0.6667, 0.1667, 0.4892], ["N", 0.8333, 0.5, 0.4892], ["N", 0.0, 0.8333, 0.4892], ["N", 1.0, 0.3333, 0.4892], ["Ga", 0.1667, 0.6667, 0.4461], ["Ga", 0.3333, 1.0, 0.4461], ["Ga", 0.1667, 0.1667, 0.4461], ["Ga", 0.3333, 0.5, 0.4461], ["Ga", 0.5, 0.8333, 0.4461], ["Ga", 0.5, 0.3333, 0.4461], ["Ga", 0.6667, 0.6667, 0.4461], ["Ga", 0.8333, 1.0, 0.4461], ["Ga", 0.6667, 0.1667, 0.4461], ["Ga", 0.8333, 0.5, 0.4461], ["Ga", 0.0, 0.8333, 0.4461], ["Ga", 1.0, 0.3333, 0.4461], ["N", 0.0, 0.5, 0.432], ["N", 0.1667, 0.8333, 0.432], ["N", 0.0, 0.0, 0.432], ["N", 0.1667, 0.3333, 0.432], ["N", 0.3333, 0.6667, 0.432], ["N", 0.3333, 0.1667, 0.432], ["N", 0.5, 0.5, 0.432], ["N", 0.6667, 0.8333, 0.432], ["N", 0.5, 0.0, 0.432], ["N", 0.6667, 0.3333, 0.432], ["N", 0.8333, 0.6667, 0.432], ["N", 0.8333, 0.1667, 0.432], ["Ga", 0.0, 0.5, 0.3889], ["Ga", 0.1667, 0.8333, 0.3889], ["Ga", 0.0, 0.0, 0.3889], ["Ga", 0.1667, 0.3333, 0.3889], ["Ga", 0.3333, 0.6667, 0.3889], ["Ga", 0.3333, 0.1667, 0.3889], ["Ga", 0.5, 0.5, 0.3889], ["Ga", 0.6667, 0.8333, 0.3889], ["Ga", 0.5, 0.0, 0.3889], ["Ga", 0.6667, 0.3333, 0.3889], ["Ga", 0.8333, 0.6667, 0.3889], ["Ga", 0.8333, 0.1667, 0.3889], ["N", 0.1667, 0.6667, 0.3748], ["N", 0.3333, 1.0, 0.3748], ["N", 0.1667, 0.1667, 0.3748], ["N", 0.3333, 0.5, 0.3748], ["N", 0.5, 0.8333, 0.3748], ["N", 0.5, 0.3333, 0.3748], ["N", 0.6667, 0.6667, 0.3748], ["N", 0.8333, 1.0, 0.3748], ["N", 0.6667, 0.1667, 0.3748], ["N", 0.8333, 0.5, 0.3748], ["N", 0.0, 0.8333, 0.3748], ["N", 1.0, 0.3333, 0.3748], ["H", 0.3333, 1.0, 0.3524], ["H", 0.1667, 0.1667, 0.3524], ["H", 0.3333, 0.5, 0.3524], ["H", 0.5, 0.8333, 0.3524], ["H", 0.6667, 0.6667, 0.3524], ["H", 0.6667, 0.1667, 0.3524], ["H", 0.8333, 0.5, 0.3524], ["H", 0.0, 0.8333, 0.3524], ["H", 1.0, 0.3333, 0.3524], ["Ga", 0.0022, 0.5035, 0.0009], ["Ga", 0.1703, 0.8358, 0.999], ["Ga", 0.005, 0.0041, 0.999], ["Ga", 0.1724, 0.3413, 0.0009], ["Ga", 0.343, 0.671, 0.9979], ["Ga", 0.3388, 0.1694, 0.0005], ["Ga", 0.5021, 0.4989, 0.0005], ["Ga", 0.6744, 0.8398, 0.9983], ["Ga", 0.5051, 0.0087, 0.9988], ["Ga", 0.6674, 0.3361, 0.9995], ["Ga", 0.8384, 0.6742, 0.9997], ["Ga", 0.8352, 0.1688, 0.0009], ["N", 0.1726, 0.67, 0.0127], ["N", 0.3353, 0.0008, 0.0139], ["N", 0.1711, 0.1717, 0.0131], ["N", 0.3369, 0.5049, 0.0145], ["N", 0.5075, 0.8419, 0.0129], ["N", 0.503, 0.3332, 0.0151], ["N", 0.6709, 0.6714, 0.0137], ["N", 0.8403, 0.0053, 0.0136], ["N", 0.6715, 0.1718, 0.0138], ["N", 0.8345, 0.504, 0.0135], ["N", 0.0064, 0.8393, 0.0139], ["N", 0.0021, 0.3354, 0.0144], ["Ga", 0.1683, 0.6676, 0.0564], ["Ga", 0.3336, 0.9997, 0.0568], ["Ga", 0.1672, 0.1671, 0.0567], ["Ga", 0.334, 0.5013, 0.0571], ["Ga", 0.5012, 0.8347, 0.0561], ["Ga", 0.5005, 0.3334, 0.0574], ["Ga", 0.6674, 0.6676, 0.0566], ["Ga", 0.834, 0.0001, 0.0568], ["Ga", 0.6668, 0.1672, 0.057], ["Ga", 0.8328, 0.5004, 0.0568], ["Ga", 0.001, 0.8341, 0.0569], ["Ga", 0.0002, 0.3334, 0.0573], ["N", 0.0, 0.5, 0.0713], ["N", 0.1667, 0.8333, 0.0713], ["N", 0.0, 0.0, 0.0713], ["N", 0.1667, 0.3333, 0.0713], ["N", 0.3333, 0.6667, 0.0713], ["N", 0.3333, 0.1667, 0.0713], ["N", 0.5, 0.5, 0.0713], ["N", 0.6667, 0.8333, 0.0713], ["N", 0.5, 0.0, 0.0713], ["N", 0.6667, 0.3333, 0.0713], ["N", 0.8333, 0.6667, 0.0713], ["N", 0.8333, 0.1667, 0.0713], ["Ga", 0.0, 0.5, 0.1143], ["Ga", 0.1667, 0.8333, 0.1143], ["Ga", 0.0, 0.0, 0.1143], ["Ga", 0.1667, 0.3333, 0.1143], ["Ga", 0.3333, 0.6667, 0.1143], ["Ga", 0.3333, 0.1667, 0.1143], ["Ga", 0.5, 0.5, 0.1143], ["Ga", 0.6667, 0.8333, 0.1143], ["Ga", 0.5, 0.0, 0.1143], ["Ga", 0.6667, 0.3333, 0.1143], ["Ga", 0.8333, 0.6667, 0.1143], ["Ga", 0.8333, 0.1667, 0.1143], ["N", 0.1667, 0.6667, 0.1284], ["N", 0.3333, 1.0, 0.1284], ["N", 0.1667, 0.1667, 0.1284], ["N", 0.3333, 0.5, 0.1284], ["N", 0.5, 0.8333, 0.1284], ["N", 0.5, 0.3333, 0.1284], ["N", 0.6667, 0.6667, 0.1284], ["N", 0.8333, 1.0, 0.1284], ["N", 0.6667, 0.1667, 0.1284], ["N", 0.8333, 0.5, 0.1284], ["N", 0.0, 0.8333, 0.1284], ["N", 1.0, 0.3333, 0.1284], ["Ga", 0.1667, 0.6667, 0.1715], ["Ga", 0.3333, 1.0, 0.1715], ["Ga", 0.1667, 0.1667, 0.1715], ["Ga", 0.3333, 0.5, 0.1715], ["Ga", 0.5, 0.8333, 0.1715], ["Ga", 0.5, 0.3333, 0.1715], ["Ga", 0.6667, 0.6667, 0.1715], ["Ga", 0.8333, 1.0, 0.1715], ["Ga", 0.6667, 0.1667, 0.1715], ["Ga", 0.8333, 0.5, 0.1715], ["Ga", 0.0, 0.8333, 0.1715], ["Ga", 1.0, 0.3333, 0.1715], ["N", 0.0, 0.5, 0.1856], ["N", 0.1667, 0.8333, 0.1856], ["N", 0.0, 0.0, 0.1856], ["N", 0.1667, 0.3333, 0.1856], ["N", 0.3333, 0.6667, 0.1856], ["N", 0.3333, 0.1667, 0.1856], ["N", 0.5, 0.5, 0.1856], ["N", 0.6667, 0.8333, 0.1856], ["N", 0.5, 0.0, 0.1856], ["N", 0.6667, 0.3333, 0.1856], ["N", 0.8333, 0.6667, 0.1856], ["N", 0.8333, 0.1667, 0.1856], ["Ga", 0.0, 0.5, 0.2287], ["Ga", 0.1667, 0.8333, 0.2287], ["Ga", 0.0, 0.0, 0.2287], ["Ga", 0.1667, 0.3333, 0.2287], ["Ga", 0.3333, 0.6667, 0.2287], ["Ga", 0.3333, 0.1667, 0.2287], ["Ga", 0.5, 0.5, 0.2287], ["Ga", 0.6667, 0.8333, 0.2287], ["Ga", 0.5, 0.0, 0.2287], ["Ga", 0.6667, 0.3333, 0.2287], ["Ga", 0.8333, 0.6667, 0.2287], ["Ga", 0.8333, 0.1667, 0.2287], ["N", 0.1667, 0.6667, 0.2428], ["N", 0.3333, 1.0, 0.2428], ["N", 0.1667, 0.1667, 0.2428], ["N", 0.3333, 0.5, 0.2428], ["N", 0.5, 0.8333, 0.2428], ["N", 0.5, 0.3333, 0.2428], ["N", 0.6667, 0.6667, 0.2428], ["N", 0.8333, 1.0, 0.2428], ["N", 0.6667, 0.1667, 0.2428], ["N", 0.8333, 0.5, 0.2428], ["N", 0.0, 0.8333, 0.2428], ["N", 1.0, 0.3333, 0.2428], ["H", 0.3333, 1.0, 0.2652], ["H", 0.1667, 0.1667, 0.2652], ["H", 0.3333, 0.5, 0.2652], ["H", 0.5, 0.8333, 0.2652], ["H", 0.6667, 0.6667, 0.2652], ["H", 0.6667, 0.1667, 0.2652], ["H", 0.8333, 0.5, 0.2652], ["H", 0.0, 0.8333, 0.2652], ["H", 1.0, 0.3333, 0.2652], ["O", 0.3765, 0.6893, 0.9582], ["O", 0.5625, 0.8503, 0.9109], ["Ta", 0.8428, 0.7138, 0.8751], ["Ho", 0.9744, 0.3407, 0.6885], ["O", 0.9556, 0.0852, 0.7109], ["O", 0.7334, 0.5005, 0.7167], ["Ta", 0.9852, 0.0002, 0.7436], ["O", 0.1819, 0.0675, 0.7256], ["Ho", 0.269, 0.9554, 0.8657], ["Ho", 0.8211, 0.8691, 0.6849], ["Ho", 0.5425, 0.446, 0.8771], ["O", 0.9833, 0.7046, 0.9057], ["Ta", 0.3063, 0.2692, 0.7469], ["O", 0.2809, 0.353, 0.7131], ["O", 0.4407, 0.0174, 0.8356], ["O", 0.7033, 0.8514, 0.9584], ["O", 0.4254, 0.0454, 0.9056], ["O", 0.9047, 0.0504, 0.8297], ["O", 0.6567, 0.3302, 0.9583], ["O", 0.1586, 0.9932, 0.9087], ["O", 0.2653, 0.1223, 0.8425], ["Ho", 0.8183, 0.5079, 0.9311], ["O", 0.9824, 0.4766, 0.9607], ["O", 0.6437, 0.9002, 0.8576], ["Ho", 0.3368, 0.0088, 0.742], ["Ho", 0.4322, 0.544, 0.8057], ["Ho", 0.4775, 0.2138, 0.8156], ["O", 0.1555, 0.3431, 0.9594], ["O", 0.981, 0.4132, 0.8493], ["O", 0.4997, 0.9603, 0.6546], ["O", 0.6381, 0.2989, 0.7789], ["O", 0.4934, 0.4086, 0.831], ["O", 0.6951, 0.5955, 0.9083], ["Ho", 0.2047, 0.6479, 0.7452], ["Ta", 0.9916, 0.3244, 0.9392], ["Ho", 0.3986, 0.8546, 0.8044], ["O", 0.4818, 0.4971, 0.6602], ["O", 0.2037, 0.8022, 0.7137], ["O", 0.7851, 0.1507, 0.8809], ["Ta", 0.6489, 0.089, 0.686], ["O", 0.5022, 0.9684, 0.7592], ["Ho", 0.938, 0.6303, 0.6968], ["O", 0.3183, 0.7736, 0.8859], ["O", 0.5035, 0.0408, 0.9585], ["O", 0.2075, 0.8256, 0.7726], ["O", 0.0141, 0.2017, 0.9132], ["O", 0.9957, 0.9954, 0.657], ["O", 0.627, 0.7864, 0.6559], ["Ta", 0.7478, 0.07, 0.8388], ["O", 0.1915, 0.3789, 0.8123], ["O", 0.8052, 0.148, 0.6591], ["O", 0.3802, 0.6753, 0.7731], ["Ho", 0.2005, 0.1938, 0.9298], ["O", 0.8636, 0.644, 0.7914], ["O", 0.3849, 0.7156, 0.7091], ["O", 0.9272, 0.8276, 0.7219], ["O", 0.1244, 0.3188, 0.6597], ["O", 0.029, 0.505, 0.7199], ["Ta", 0.4964, 0.1969, 0.9317], ["O", 0.4493, 0.2427, 0.7278], ["Ho", 0.1322, 0.1364, 0.8119], ["O", 0.112, 0.1864, 0.7641], ["O", 0.8762, 0.6949, 0.9595], ["O", 0.7534, 0.2191, 0.7157], ["Ta", 0.4851, 0.6516, 0.6798], ["Ta", 0.8015, 0.3366, 0.8724], ["Ho", 0.6757, 0.501, 0.7625], ["O", 0.7061, 0.2354, 0.8379], ["O", 0.9708, 0.4963, 0.6609], ["O", 0.6314, 0.6789, 0.782], ["Ta", 0.4651, 0.7486, 0.8739], ["Ta", 0.0414, 0.4137, 0.8115], ["O", 0.318, 0.1424, 0.7805], ["O", 0.8005, 0.5142, 0.8669], ["O", 0.3396, 0.6783, 0.657], ["O", 0.071, 0.5723, 0.7901], ["Ho", 0.708, 0.1624, 0.7653], ["O", 0.8109, 0.9452, 0.7628], ["O", 0.6511, 0.3112, 0.9009], ["O", 0.8975, 0.2603, 0.7944], ["O", 0.1867, 0.7869, 0.8303], ["O", 0.9261, 0.3996, 0.9082], ["O", 0.1718, 0.8385, 0.9568], ["O", 0.6022, 0.6767, 0.7111], ["O", 0.6471, 0.993, 0.8039], ["Ho", 0.3715, 0.8519, 0.9324], ["O", 0.4954, 0.4853, 0.9616], ["O", 0.9666, 0.8024, 0.8419], ["O", 0.1937, 0.8273, 0.6568], ["O", 0.4442, 0.5809, 0.8896], ["O", 0.4509, 0.016, 0.7013], ["Ho", 0.5449, 0.3575, 0.6883], ["O", 0.6425, 0.2734, 0.661], ["Ta", 0.0569, 0.762, 0.8011], ["Ho", 0.7912, 0.9971, 0.92], ["Ho", 0.5525, 0.6571, 0.9356], ["O", 0.4404, 0.4261, 0.7674], ["O", 0.8359, 0.6884, 0.6616], ["Ho", 0.8053, 0.8185, 0.8084], ["O", 0.0237, 0.0042, 0.9575], ["O", 0.4131, 0.6993, 0.8336], ["O", 0.8757, 0.866, 0.9031], ["O", 0.6627, 0.9445, 0.7036], ["O", 0.0292, 0.922, 0.7884], ["O", 0.8418, 0.1719, 0.958], ["O", 0.4067, 0.2852, 0.9095], ["Ho", 0.5777, 0.803, 0.7485], ["Ho", 0.1647, 0.1651, 0.6821], ["O", 0.6926, 0.6876, 0.8516], ["Ta", 0.0284, 0.8526, 0.9338], ["Ta", 0.3313, 0.8345, 0.6816], ["O", 0.3458, 0.1678, 0.9597], ["O", 0.3475, 0.1965, 0.6596]]}, "definitions": "The barrier for holes is the channel's valence edge less the insulator's, and that for electrons is the insulator's conduction edge less the channel's. By our own rule, the glass's valence edge passes over one filled level for every 20 anions, which in oxides usually puts it 0.2 to 0.7 eV under the highest, and with nitrogen can put it further. Its conduction edge passes over up to as many empty levels that are spread over fewer than ten atoms.", "run_times": ["r²SCAN and HSE06 on the channel's crystal in our DFT code (4 atoms): 11 s on 16 vCPUs (Intel Xeon).", "melt, quench and vibrations of the glass with PET-MAD, 6 runs (99 atoms): 1,888 to 2,299 s each on 4 vCPUs (AMD EPYC).", "r²SCAN relaxation of the glass in our DFT code, 6 runs (99 atoms): 182 to 586 s each on 16 vCPUs (Intel Xeon).", "levels of the glass in our DFT code, once with HSE06 and twice with dielectric-dependent PBE0, 6 runs (99 atoms): 315 to 493 s each on 16 vCPUs (Intel Xeon).", "melt and quench of the insulator on the channel with PET-MAD, 10 runs (281 atoms): 806 to 1,570 s each on 16 vCPUs (AMD EPYC, Intel Xeon).", "r²SCAN relaxation of the stack in our DFT code, 10 runs (371 atoms): 533 to 1,137 s each on 16 vCPUs (Intel Xeon)."]}